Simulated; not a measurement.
{"formula": "LiCeOS", "space_group": "P4/nmm", "property": "magnetic ground state among collinear orders", "method": {"name": "r²SCAN", "program": "dft", "known_error": "On compounds of Ce, Yb and the actinides in our tests, it told rightly whether a magnet has a net moment or is an antiferromagnet in 29 of 41, and gave moments to 30 of 43 that have no magnetic order. Its competing phases and elements may have used any of our builds. Put on one zero, their energies agreed within 0.13 meV per atom in nine of ten, but about one magnetic run in fifty ended in another state."}, "notes": ["The moments are spins alone, and a site's is that within a sphere whose radius is about 0.4 of its atom's shortest bond.", "r²SCAN leaves the 4f electron of trivalent Ce at the Fermi level, which can make an insulator a metal. A partly filled 4f shell has several states in r²SCAN, and a calculation can end in one that is up to 0.1 eV per atom above the lowest.", "Beside the open 4f shell of trivalent Ce, Eu or Yb, the gap in r²SCAN usually opens at the 4f levels, and was 4 to 8 times too narrow in our tests on five oxides.", "The moment on Ce is the spin alone, without the orbital moment, which opposes the spin and is usually larger."], "caution": "Some of these results are doubtful; see the notes after them.", "values": {"magnetic_order": "antiferromagnetic", "kind_of_order_is_decided_in_this_method": false, "net_moment_μB_per_formula_unit": 0.0, "site_moments_μB": {"Ce": [0.92, -0.92]}, "list_of_orders": [{"order": "the ground state's order (spins opposed in half of the Ce–Ce pairs at 3.74 Å, half at 3.96 Å and half at 6.85 Å)", "energy_meV_per_magnetic_atom": -84}, {"order": "spins opposed in 1/4 of the Ce–Ce pairs at 3.74 Å, half at 3.96 Å and 1/4 at 6.85 Å", "energy_meV_per_magnetic_atom": -80}, {"order": "parallel spins", "energy_meV_per_magnetic_atom": 0}, {"order": "spins opposed in none of the Ce–Ce pairs at 3.74 Å, none at 3.96 Å and all at 6.85 Å", "energy_meV_per_magnetic_atom": 0.2}, {"order": "spins opposed in all of the Ce–Ce pairs at 3.74 Å, none at 3.96 Å and all at 6.85 Å", "energy_meV_per_magnetic_atom": 4.9}]}, "structure": {"origin_choice": 2, "cell": {"a": 3.976, "c": 8.689}, "sites": [["Li", "2a", 0.75, 0.25, 0], ["Ce", "2c", 0.25, 0.25, 0.3582], ["O", "2b", 0.75, 0.25, 0.5], ["S", "2c", 0.25, 0.25, 0.8362]], "relaxed_in": "r²SCAN", "starting_structure": "a calculated one from the Alexandria database"}, "ground_state": {"method": "r²SCAN", "program": "dft", "energy_above_hull_meV_per_atom": 10}, "notes_on_the_results": {"notes": ["By their coarse meshes of k-points, the list's energies can be several meV off.", "The magnetic order is undecided, since the states that were compared may fill their orbitals differently. The values are for the one that ends lowest. Spins are opposed in half of the Ce–Ce pairs at 3.74 Å and in half at 3.98 Å. The spins form alternating (102) layers, 2.9 Å apart.", "This is the lowest state found from eight collinear starts. The list's distances and energies, per Ce, are from rougher runs with fewer k-points, on the structure relaxed from parallel spins. With the two compared states relaxed and with the full k-points, this state lies 87 meV per Ce below parallel spins. The list leaves out further states, from +5.1 up.", "In our runs on such 4f spins, the parallel order and the best opposed one mostly lie within a few meV, so a difference this large probably comes from another filling of the 4f orbitals. So the order is in doubt.", "In its magnetic order, a distortion shifts atoms by up to 0.02 Å, which is averaged out in the structure that is given. Before that averaging, Ce has 4 O (1 at 2.32, 2 at 2.34 and 1 at 2.35 Å)."]}}